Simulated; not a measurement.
{"formula": "La3Ag2Zn", "space_group": "P4/mmm", "property": "plasma frequency and Fermi velocity", "method": {"name": "r²SCAN", "program": "The DFT code and BoltzTraP2 26.3.1", "known_error": "In our tests on 28 metals, its plasma frequencies missed the measured ones by 13% in the median and were mostly too high, most of all in the magnets Fe and FeSn, at 1.7 and 2.6 times the measured."}, "notes": ["BoltzTraP2 interpolated the bands from 315 irreducible k-points. The sums over the Fermi surface are at 300 K, without spin–orbit coupling. The plasma frequency is Drude's, unscreened. All electrons are taken to have one mean free path λ, which isn't calculated. Correlations that make electrons heavier are left out."], "values": {"plasma_frequency_eV": 3.93, "rms_fermi_velocity_1e5_m_per_s": 4.78, "resistivity_times_mean_free_path_1e-16_ohm_m2": 16.6, "lowest_plasma_frequency_eV": 3.03, "highest_plasma_frequency_eV": 4.31, "resistivity_times_mean_free_path_along_best_axis_1e-16_ohm_m2": 14.6, "resistivity_times_mean_free_path_along_worst_axis_1e-16_ohm_m2": 23.0}, "structure": {"cell": {"a": 3.804, "c": 11.31}, "sites": [["La", "1a", 0, 0, 0], ["La", "2g", 0, 0, 0.3414], ["Ag", "2h", 0.5, 0.5, 0.1702], ["Zn", "1d", 0.5, 0.5, 0.5]], "relaxed_in": "r²SCAN", "starting_structure": "a calculated one from the Alexandria database"}, "ground_state": {"method": "r²SCAN", "program": "dft", "energy_above_hull_meV_per_atom": 2, "magnetic_order": "none"}, "notes_on_the_results": {"notes": ["The plasma frequency is 4.31 eV in the ab plane and 3.03 along c, with a root mean square of 3.93. On their own k-mesh, these sums have 0.71 states per eV and atom at the Fermi level.", "The resistivity times λ is 14.6 × 10⁻¹⁶ Ω m² in the ab plane and 23.0 along c, with a harmonic mean of 16.6."]}, "run_times": {"this_property": ["r²SCAN single point with band energies, 2 runs (6 atoms, 300 k-points): 15 s (bands at 56 k-points) and 15 s (bands at 126 k-points) on 4 vCPUs (AMD EPYC).", "r²SCAN single point with band energies, 3 runs (6 atoms, 300 k-points): from 9 s (bands at 315 k-points) to 12 s (bands at 320 k-points) on 16 vCPUs (AMD EPYC), summing to 31 s.", "BoltzTraP2, band interpolation and Boltzmann transport, 3 runs (6 atoms, 7 bands): from 6 s (56 irreducible k-points) to 6 s (315 irreducible k-points) on 4 vCPUs (AMD EPYC), summing to 18 s.", "Together these used 11 vCPU-minutes."]}}